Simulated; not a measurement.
{"formula": "Mg2InSn2", "space_group": "Cmmm", "property": "Bader charges", "method": {"name": "r²SCAN, with Bader's analysis of the density", "program": "our DFT code", "known_error": "In our tests on over 100 crystals, our DFT code's and VASP's mean charges of an element differed by 0.01 e in the median, and by about 0.3 e at most, in perchlorates, where our DFT code's match a calculation with all the electrons."}, "notes": ["A Bader charge is not an oxidation state: in a salt it's usually smaller, and in an alloy it also counts how the atoms share the space.", "Our own script averages the atoms' charges, and gives any maximum of the density on a bond between two like atoms of a non-metal or metalloid to those atoms.", "Electrons between the atoms, as in an electride, count as an atom's unless the density has a maximum there.", "The values leave out spin–orbit coupling.", "The remaining notes are on the crystal's structure and ground state.", "r²SCAN puts grey tin, the reference for Sn, about 0.1 eV per atom too far below white tin, the metal (against the real difference in Mehl et al., arXiv:2010.07168). So a metal's formation energy can be about 0.1 eV too high for each Sn atom, as our fit to measured intermetallics also finds, with a wide scatter. That changes its energy above the hull only where elemental Sn is a competing phase."], "values": {"mean_charges_e": {"Mg": 1.49, "In": -0.65, "Sn": -1.16}, "mean_basin_volumes_Å3": {"Mg": 7.9, "In": 35.5, "Sn": 38.5}}, "structure": {"cell": {"a": 4.453, "b": 13.355, "c": 4.315}, "sites": [["Mg", "4i", 0, 0.3382, 0], ["In", "2c", 0.5, 0, 0.5], ["Sn", "4j", 0, 0.1617, 0.5]], "relaxed_in": "r²SCAN", "starting_structure": "a calculated one from the Alexandria database"}, "ground_state": {"method": "r²SCAN", "program": "our DFT code", "energy_above_hull_meV_per_atom": 121, "magnetic_order": "none"}, "notes_on_the_results": {"notes": ["The remaining notes are on the crystal's structure and ground state.", "Another structure of this formula, one from Alexandria in space group P4/mbm, lies 33 meV per atom below the crystal."]}, "run_times": {"this_property": ["Our DFT code, r²SCAN single point with Bader charges (5 atoms, 672 k-points): 21 s on 4 vCPUs (Intel Xeon)."]}}